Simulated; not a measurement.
{"material": "Bi2Ta3S6", "space_group": "P6_3/mcm (193)", "method": "Plane-wave PAW DFT in our DFT code, on a perfect, fully ordered crystal, which may really be disordered, or stable only at another pressure or temperature. The main method, r²SCAN, relaxed it at 0 K within its space group, and searched its primitive cell for a lower electronic or magnetic state. Its Fermi surface is in r²SCAN, PBEsol, LAK (the meta-GGA of Lebeda, Aschebrock and Kümmel), HSE06 and r²SCAN with spin–orbit coupling, all from that structure and any moments, with no further search. Spin–orbit coupling is left out unless it's named. The interpolated bands were cut into sheets at a row of energies, for a thermal mean at 295 K, and Chambers's formula was summed over the electrons' semiclassical orbits on them, without magnetic breakdown. Except in any section on phonons, the scattering isn't calculated. Every state is assumed to have either the same mean free path λ or the same relaxation time, whose size then cancels from the weak-field Hall coefficient. In r²SCAN with spin–orbit coupling the sheets are the program's coarser ones, since the run with the usual ones failed. The Hall tensors for assumed scattering in r²SCAN with spin–orbit coupling, at 295 K, and any bands' parts of them, come instead from further runs, in which our own code summed the weak-field limit of Chambers's formula over the sheets' triangles, with no orbits. Those sheets were cut at the usual accuracy, though in r²SCAN with spin–orbit coupling without the program's optional refinement.", "definitions": "The Hall tensor R is that of E = (R B) × J, and is negative for electrons. Its mean is a third of its trace. The Hall density is 1/|eR|, from that mean, and counts the carriers only for a single round pocket. ρλ is the resistivity times an equal path, and its mean is that of the mean conductivity. The Hall mobility is the size of the mean R over the mean resistivity, so in an anisotropic metal it mixes directions. It's left out where the anisotropy is extreme, or puts it above the mobility for every choice of axes. The ballistic conductance is per area of the named plane. x lies along a, y in the plane of a and b, and z at right angles to both.", "tests": "Our tests, as shares of a Hall tensor's largest component (or of 0.5e-10 m³/C, if that is more), for assumed scattering: in the main method, finer meshes and sheets moved about 4,000 metals' tensors at 0 K by a median 0.3%, about one in 100 by over 10%, and the worst by 56%. Our own sum over the triangles stands in for the orbits where the usual sheets failed, where ρλ differs over tenfold between directions, or where the tensors at 0 and 295 K lie very far apart. In PBEsol, VASP with BoltzTraP2 repeated 131 cells of up to 8 atoms within a median 2.5% for equal paths and 5% for equal times, though a tenth were over about 20% off, and the worst 73%. The finer settings moved the mean transverse magnetoresistance at 100 T nm by a median 0.3% of itself and up to 20%, where it's over 0.001%. HSE06's k-mesh is twice as coarse as the others', and neither it nor the phonons' meshes were tested.", "lab_check": "Our Hall coefficients missed their lab check, which was fixed beforehand for equal paths. In 15 nonmagnetic compounds at room temperature, two of them silicides and none an aluminide, the main method's differed from the measured ones by a median 59%, with one sign wrong, and 5 of 14 elements' signs were wrong too. For equal times the compounds' differed by 57%, with no sign wrong. With the phonons' own scattering they differed by 39%, with no sign wrong, in the 14 that gave a value. Most of the measurements are of films or were read off figures, and three doubtful ones were left out. Other studies of three of our worst misses, which we looked for only afterwards, differ from those used by up to tenfold and lie nearer to ours, so these figures may overstate our errors up to twofold.", "doubts": ["Some of these results are doubtful; see the notes after them."], "with_the_phonons'_scattering": "Its phonons weren't calculated, so its stability is unchecked too.", "Hall_coefficient_at_295_K_for_assumed_scattering_1e-10_m3_C": {"r²SCAN": {"equal_mean_free_paths": {"field along a": 9.39, "field along c": 27.6, "mean": 15.4}, "equal_relaxation_times": {"field along a": 11.2, "field along c": 48.8, "mean": 23.7}}, "PBEsol": {"equal_mean_free_paths": {"field along a": 9.63, "field along c": 27.9, "mean": 15.7}, "equal_relaxation_times": {"field along a": 11.5, "field along c": 49.1, "mean": 24.1}}, "LAK": {"equal_mean_free_paths": {"field along a": 9.18, "field along c": 27.2, "mean": 15.2}, "equal_relaxation_times": {"field along a": 10.8, "field along c": 47.0, "mean": 22.9}}, "HSE06": {"equal_mean_free_paths": {"field along a": 9.41, "field along c": 26.9, "mean": 15.2}, "equal_relaxation_times": {"field along a": 11.1, "field along c": 43.2, "mean": 21.8}}, "r²SCAN with spin–orbit coupling": {"equal_mean_free_paths": {"field along a": 10.9, "field along c": 17.1, "mean": 13.0}, "equal_relaxation_times": {"field along a": 14.6, "field along c": 16.2, "mean": 15.1}}}, "its_mean_for_equal_paths": {"sign": "All 5 methods with a value have it positive, though they share that assumption.", "range_across_methods_1e-10_m3_C": 2.7, "as_percent_of_their_mean_size": 18.0}, "from_that_mean": {"r²SCAN": {"sign": "as of holes", "Hall_density_1e22_per_cm3": 0.404, "Hall_density_per_atom": 0.0917, "Hall_mobility_for_each_nm_of_path_cm2_V_s": 4.36}, "PBEsol": {"sign": "as of holes", "Hall_density_1e22_per_cm3": 0.397, "Hall_density_per_atom": 0.0902, "Hall_mobility_for_each_nm_of_path_cm2_V_s": 4.37}, "LAK": {"sign": "as of holes", "Hall_density_1e22_per_cm3": 0.411, "Hall_density_per_atom": 0.0934, "Hall_mobility_for_each_nm_of_path_cm2_V_s": 4.34}, "HSE06": {"sign": "as of holes", "Hall_density_1e22_per_cm3": 0.41, "Hall_density_per_atom": 0.093, "Hall_mobility_for_each_nm_of_path_cm2_V_s": 4.31}, "r²SCAN with spin–orbit coupling": {"sign": "as of holes", "Hall_density_1e22_per_cm3": 0.48, "Hall_density_per_atom": 0.109, "Hall_mobility_for_each_nm_of_path_cm2_V_s": 3.1}}, "by_band_in_r²SCAN_for_equal_paths": {"about": "The bands near the Fermi level, upwards in energy, but for those with next to no part. Two that a screw axis sticks together on a face of the zone count as one.", "bands": [{"percent_of_the_conductivity": 20.1, "part_of_the_mean_Hall_coefficient_1e-10_m3_C": 4.67}, {"percent_of_the_conductivity": 26.0, "part_of_the_mean_Hall_coefficient_1e-10_m3_C": 2.19}, {"percent_of_the_conductivity": 54.0, "part_of_the_mean_Hall_coefficient_1e-10_m3_C": 8.6}, {"percent_of_the_conductivity": 0.0, "part_of_the_mean_Hall_coefficient_1e-10_m3_C": -0.018}]}, "magnetoresistance": {"about": "The rise of the resistivity in a field, in % and to no finer than 0.001, for equal paths. It depends only on the field times the path. A mean is over fields and currents along x, y and z. These values have no lab check.", "transverse_mean": {"r²SCAN": {"100 T nm": 1.4, "1000 T nm": 25.0}, "PBEsol": {"100 T nm": 1.6, "1000 T nm": 26.0}, "LAK": {"100 T nm": 1.4, "1000 T nm": 25.0}, "HSE06": {"100 T nm": 1.4, "1000 T nm": 25.0}, "r²SCAN with spin–orbit coupling": {"100 T nm": 5.2, "1000 T nm": 78.0}}, "longitudinal_mean": {"r²SCAN": {"100 T nm": 0.15, "1000 T nm": 2.5}, "PBEsol": {"100 T nm": 0.17, "1000 T nm": 2.6}, "LAK": {"100 T nm": 0.16, "1000 T nm": 2.6}, "HSE06": {"100 T nm": 0.15, "1000 T nm": 2.3}, "r²SCAN with spin–orbit coupling": {"100 T nm": 0.24, "1000 T nm": 2.7}}, "in_r²SCAN_at_100_T_nm": {"field along x": {"current along x": 0.21, "current along y": 0.56, "current along z": 2.4}, "field along y": {"current along x": 0.56, "current along y": 0.22, "current along z": 2.4}, "field along z": {"current along x": 1.3, "current along y": 1.3, "current along z": 0.033}}}, "Fermi_surface": {"r²SCAN": {"rho_lambda_1e-16_ohm_m2": {"along a": 30.8, "along c": 50.6, "mean": 35.5}, "mean_speed_1e5_m_s": 4.54, "ballistic_conductance_1e15_S_m2": {"(0001)": 0.137, "(10-10)": 0.218, "(11-20)": 0.221, "(10-11)": 0.223}}, "PBEsol": {"rho_lambda_1e-16_ohm_m2": {"along a": 31.2, "along c": 51.4, "mean": 35.9}, "mean_speed_1e5_m_s": 4.34, "ballistic_conductance_1e15_S_m2": {"(0001)": 0.137, "(10-10)": 0.215, "(11-20)": 0.218, "(10-11)": 0.221}}, "LAK": {"rho_lambda_1e-16_ohm_m2": {"along a": 30.5, "along c": 49.4, "mean": 35.0}, "mean_speed_1e5_m_s": 4.62, "ballistic_conductance_1e15_S_m2": {"(0001)": 0.139, "(10-10)": 0.22, "(11-20)": 0.223, "(10-11)": 0.226}}, "HSE06": {"rho_lambda_1e-16_ohm_m2": {"along a": 30.4, "along c": 52.6, "mean": 35.4}, "mean_speed_1e5_m_s": 5.29, "ballistic_conductance_1e15_S_m2": {"(0001)": 0.132, "(10-10)": 0.221, "(11-20)": 0.224, "(10-11)": 0.226}}, "r²SCAN with spin–orbit coupling": {"rho_lambda_1e-16_ohm_m2": {"along a": 35.0, "along c": 69.6, "mean": 42.0}, "mean_speed_1e5_m_s": 3.55, "ballistic_conductance_1e15_S_m2": {"(0001)": 0.105, "(10-10)": 0.194, "(11-20)": 0.198, "(10-11)": 0.193}}}, "at_0_K": {"Hall_coefficient_1e-10_m3_C": {"r²SCAN": {"equal_mean_free_paths": {"field along a": 9.35, "field along c": 27.5, "mean": 15.4}, "equal_relaxation_times": {"field along a": 11.2, "field along c": 48.4, "mean": 23.6}}, "r²SCAN with spin–orbit coupling": {"equal_mean_free_paths": {"field along a": 11.0, "field along c": 17.5, "mean": 13.2}, "equal_relaxation_times": {"field along a": 17.9, "field along c": 16.2, "mean": 17.4}}}, "largest_change_of_a_component_with_finer_meshes_and_sheets_in_r²SCAN": {"equal_mean_free_paths": {"1e-10_m3_C": 0.05, "percent_of_the_largest_component": 0.2}, "equal_relaxation_times": {"1e-10_m3_C": 0.15, "percent_of_the_largest_component": 0.3}}}, "copper_calculated_likewise": {"Hall_coefficient_at_295_K_1e-10_m3_C": {"with_the_phonons'_scattering": {"r²SCAN": -0.399, "PBEsol": -0.389, "RPBE": -0.477}, "equal_mean_free_paths": {"r²SCAN": -0.357, "PBEsol": -0.358, "LAK": -0.35, "HSE06": -0.375}, "equal_relaxation_times": {"r²SCAN": -0.452, "PBEsol": -0.453, "LAK": -0.444, "HSE06": -0.472}}, "transverse_magnetoresistance_at_100_T_nm_percent": {"r²SCAN": 0.027, "PBEsol": 0.027, "LAK": 0.027, "HSE06": 0.028}}, "structure_in_r²SCAN": {"conventional_cell": {"lengths_A": [5.7498, 5.7498, 17.4444], "angles_deg": [90.0, 90.0, 120.0]}, "primitive_vectors_A": [[5.7498, 0.0, 0.0], [-2.8749, 4.9795, 0.0], [0.0, 0.0, 17.4444]], "fractional_sites": [["Bi", 0.3333, 0.6667, 0.0], ["Bi", 0.6667, 0.3333, 0.5], ["Bi", 0.6667, 0.3333, 0.0], ["Bi", 0.3333, 0.6667, 0.5], ["Ta", 0.3264, 0.0, 0.25], ["Ta", 0.0, 0.3264, 0.25], ["Ta", 0.6736, 0.6736, 0.25], ["Ta", 0.6736, 0.0, 0.75], ["Ta", 0.0, 0.6736, 0.75], ["Ta", 0.3264, 0.3264, 0.75], ["S", 0.0, 0.0, 0.1588], ["S", 0.0, 0.0, 0.6588], ["S", 0.0, 0.0, 0.3412], ["S", 0.0, 0.0, 0.8412], ["S", 0.3333, 0.6667, 0.1622], ["S", 0.6667, 0.3333, 0.6622], ["S", 0.6667, 0.3333, 0.3378], ["S", 0.3333, 0.6667, 0.8378], ["S", 0.6667, 0.3333, 0.8378], ["S", 0.3333, 0.6667, 0.3378], ["S", 0.3333, 0.6667, 0.6622], ["S", 0.6667, 0.3333, 0.1622]]}, "notes_on_the_results": {"doubts": ["In HSE06 the program warned of a possible lower state, with a gap or unpaired spins, though true metals can get that warning too. None was searched for."]}, "run_times": ["r²SCAN relaxation of the crystal, with a search for lower electronic states, in our DFT code (22 atoms): 562 s on 32 vCPUs (Intel Xeon).", "r²SCAN Fermi sheets at 295 K, with their orbits in a magnetic field, in our DFT code (22 atoms): 295 s on 16 vCPUs (Intel Xeon).", "r²SCAN Fermi sheets at 0 K, with their orbits in a magnetic field, in our DFT code, 2 runs (22 atoms): 75 to 169 s each on 16 vCPUs (Intel Xeon).", "PBEsol Fermi sheets at 295 K, with their orbits in a magnetic field, in our DFT code (22 atoms): 214 s on 16 vCPUs (AMD EPYC).", "LAK Fermi sheets at 295 K, with their orbits in a magnetic field, in our DFT code (22 atoms): 503 s on 16 vCPUs (Intel Xeon).", "HSE06 Fermi sheets at 295 K, with their orbits in a magnetic field, in our DFT code (22 atoms): 618 s on 16 vCPUs (Intel Xeon).", "r²SCAN with spin–orbit coupling Fermi sheets at 295 K, with their orbits in a magnetic field, in our DFT code, in which at least one calculation stopped for want of memory: 464 s on 16 vCPUs (AMD EPYC).", "r²SCAN with spin–orbit coupling Fermi sheets at 295 K, with their orbits in a magnetic field, in our DFT code (22 atoms): 225 s on 16 vCPUs (AMD EPYC 9755).", "r²SCAN with spin–orbit coupling Fermi sheets at 0 K, with their orbits in a magnetic field, in our DFT code (22 atoms): 212 s on 16 vCPUs (Intel Xeon).", "r²SCAN with spin–orbit coupling Fermi sheets at 295 K, for the sum over their triangles, in our DFT code (22 atoms): 430 s on 16 vCPUs (Intel Xeon)."]}